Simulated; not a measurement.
{"formula": "MnFeO(BO3)", "space_group": "Pnma", "property": "Bader charges", "method": {"name": "r²SCAN+U (U = 1.7 eV on Mn and 2.5 eV on Fe), with Bader's analysis of the density", "program": "our DFT code", "known_error": "In our tests on over 100 crystals, our DFT code's and VASP's mean charges of an element differed by 0.01 e in the median, and by about 0.3 e at most, in perchlorates, where our DFT code's match a calculation with all the electrons."}, "notes": ["Sites are numbered by element in the order of the structure's list, and are given only where an element's atoms differ by 0.05 e or more.", "A Bader charge is not an oxidation state: in a salt it's usually smaller, and in an alloy it also counts how the atoms share the space.", "Our own script averages the atoms' charges, and gives any maximum of the density on a bond between two like atoms of a non-metal or metalloid to those atoms.", "The remaining notes are on the crystal's structure and ground state.", "In our tests on oxides, the gap in r²SCAN with a U missed measured ones by 0.5 eV on average, and was about as often too wide as too narrow.", "r²SCAN+U can choose the wrong magnetic order, or give one to a crystal that really has none."], "structure": {"cell": {"a": 9.55, "b": 3.158, "c": 9.453}, "sites": [["Mn", "4c", 0.0976, 0.25, 0.1823], ["Fe", "4c", 0.116, 0.25, 0.5641], ["B", "4c", 0.1733, 0.25, 0.8678], ["O", "4c", 0.0047, 0.25, 0.3842], ["O", "4c", 0.0326, 0.25, 0.8729], ["O", "4c", 0.2432, 0.25, 0.7387], ["O", "4c", 0.2495, 0.25, 0.9941]], "relaxed_in": "r²SCAN+U (U = 1.7 eV on Mn and 2.5 eV on Fe)", "starting_structure": "a calculated one from the Materials Project"}, "values": {"mean_charges_e": {"Mn": 1.6, "Fe": 1.91, "B": 2.41, "O": -1.48}, "charges_of_unlike_sites_e": {"O1": -1.29, "O2": -1.57, "O3": -1.54, "O4": -1.53}, "mean_basin_volumes_Å3": {"Mn": 9.6, "Fe": 7.9, "B": 1.6, "O": 13.1}}, "ground_state": {"method": "r²SCAN+U", "program": "our DFT code", "energy_above_hull_meV_per_atom": 10, "magnetic_order": "ferrimagnetic"}, "notes_on_the_results": {"notes": ["The remaining notes are on the crystal's structure and ground state.", "The crystal's relaxation began in space group Pm with 28 atoms in the primitive cell, and ended within 0.03 Å of the higher symmetry of space group Pnma."]}, "run_times": {"this_property": ["Our DFT code, r²SCAN+U single point with Bader charges (28 atoms, 144 k-points, spin-polarised): 83 s on 16 vCPUs (AMD EPYC)."]}}